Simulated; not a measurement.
{"formula": "Cs2MnBr4", "space_group": "Pnma", "property": "Bader charges", "method": {"name": "r²SCAN+U+rVV10 (U = 1.7 eV on Mn), with Bader's analysis of the density", "program": "our DFT code", "known_error": "In our tests on over 100 crystals, our DFT code's and VASP's mean charges of an element differed by 0.01 e in the median, and by about 0.3 e at most, in perchlorates, where our DFT code's match a calculation with all the electrons."}, "notes": ["A Bader charge is not an oxidation state: in a salt it's usually smaller, and in an alloy it also counts how the atoms share the space.", "Our own script averages the atoms' charges, and gives any maximum of the density on a bond between two like atoms of a non-metal or metalloid to those atoms.", "The remaining notes are on the crystal's structure and ground state.", "A real form can lie above another if it is made at high pressure or temperature. DFT can also misrank two forms, as r²SCAN puts rutile above anatase, and hcp Co above bcc.", "In our tests on five chlorides and bromides, the gap in r²SCAN with a U was up to 1.5 eV too narrow.", "r²SCAN+U+rVV10 can choose the wrong magnetic order, or give one to a crystal that really has none."], "caution": "The crystal's structure or ground state is in some doubt; see the notes after the results.", "structure": {"cell": {"a": 10.223, "b": 7.71, "c": 13.523}, "sites": [["Cs", "4c", 0.0232, 0.25, 0.1684], ["Cs", "4c", 0.3709, 0.25, 0.9056], ["Mn", "4c", 0.2704, 0.25, 0.5775], ["Br", "4c", 0.0129, 0.25, 0.8984], ["Br", "4c", 0.1838, 0.25, 0.4045], ["Br", "8d", 0.1706, 0.5101, 0.6556]], "relaxed_in": "r²SCAN+U+rVV10 (U = 1.7 eV on Mn)", "starting_structure": "a measured one from the Crystallography Open Database"}, "values": {"mean_charges_e": {"Cs": 0.86, "Mn": 1.27, "Br": -0.75}, "mean_basin_volumes_Å3": {"Cs": 39.9, "Mn": 14.8, "Br": 42.9}}, "ground_state": {"method": "r²SCAN+U+rVV10", "program": "our DFT code", "energy_above_hull_meV_per_atom": 23, "magnetic_order": "antiferromagnetic"}, "notes_on_the_results": {"notes": ["The remaining notes are on the crystal's structure and ground state.", "Another structure of this formula, one built by analogy in space group I4/mmm, lies 12 meV per atom below the crystal."]}, "run_times": {"this_property": ["Our DFT code, r²SCAN+U+rVV10 single point with Bader charges (28 atoms, 54 k-points, spin-polarised): 1.9 min on 16 vCPUs (AMD EPYC)."]}}